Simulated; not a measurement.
{"formula": "CaZn5Al2", "space_group": "Immm", "property": "Bader charges", "method": {"name": "r²SCAN, with Bader's analysis of the density", "program": "our DFT code", "known_error": "In our tests on over 100 crystals, our DFT code's and VASP's mean charges of an element differed by 0.01 e in the median, and by about 0.3 e at most, in perchlorates, where our DFT code's match a calculation with all the electrons."}, "notes": ["A Bader charge is not an oxidation state: in a salt it's usually smaller, and in an alloy it also counts how the atoms share the space.", "Our own script averages the atoms' charges, and gives any maximum of the density on a bond between two like atoms of a non-metal or metalloid to those atoms.", "Electrons between the atoms, as in an electride, count as an atom's unless the density has a maximum there."], "values": {"mean_charges_e": {"Ca": 1.39, "Zn": -0.59, "Al": 0.79}, "mean_basin_volumes_Å3": {"Ca": 14.8, "Zn": 19.7, "Al": 14.3}}, "structure": {"cell": {"a": 4.026, "b": 7.004, "c": 10.075}, "sites": [["Ca", "2a", 0, 0, 0], ["Zn", "2d", 0.5, 0, 0.5], ["Zn", "8l", 0, 0.1841, 0.3695], ["Al", "4j", 0.5, 0, 0.2514]], "relaxed_in": "r²SCAN", "starting_structure": "a calculated one from the Alexandria database"}, "ground_state": {"method": "r²SCAN", "program": "our DFT code", "energy_above_hull_meV_per_atom": 79, "magnetic_order": "none"}, "run_times": {"this_property": ["Our DFT code, r²SCAN single point with Bader charges (8 atoms, 640 k-points): 22 s on 4 vCPUs (AMD EPYC)."]}}